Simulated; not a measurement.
{"formula": "ZrSiO4", "space_group": "I4_1/amd", "property": "point defect", "of": {"defect": "interstitial O"}, "method": {"name": "HSE06 supercell at one k-point, with the atoms relaxed from where r²SCAN left them after a search in PBEsol, and corrected for its size, with r²SCAN's changes of energy in a larger supercell of 252 atoms", "program": "VASP 6.6.1, with our DFT code for the band gap and the permittivities, and pydefect 0.10.1 for the correction", "known_error": "This sort of defect wasn't checked systematically, but donors' levels deeper than 0.1 eV were 0.3 eV from measured ones on average, and anion vacancies' 0.5 eV; those tests had no larger supercell and no relaxation in the hybrid."}, "notes": ["Charges from +2 to −2 were calculated, in a supercell of 96 atoms whose images lie 11.1 Å apart. There, at one mean-value k-point, away from Γ, VASP relaxed 24 defect structures with PBEsol, and then, with r²SCAN, the best at each charge that the defect held. A relaxation stops, often at its first step in the second functional, once it is predicted to gain under 4 meV more in the first or 8 meV in the second, and that gain is counted. One that runs out of steps may have up to 50 meV left. The size correction (after Kumagai and Oba) uses a static permittivity of 11.9 to 12.6 by axis.", "Each charge's spin was chosen in PBEsol, at a k-point that splits degenerate levels, so a higher one may be the true one. Only its likeliest places were calculated, so a lower one may have been missed. Only the nearest neighbours are listed, so longer bonds may be left out.", "The remaining notes are on the crystal's structure and ground state.", "The gap in r²SCAN is typically 20 to 30% too narrow, by our tests."], "caution": "Some of these results are doubtful; see the notes after them.", "structure": {"origin_choice": 2, "cell": {"a": 6.624, "c": 5.989}, "sites": [["Zr", "4a", 0, 0.75, 0.125], ["Si", "4b", 0, 0.25, 0.375], ["O", "16h", 0, 0.066, 0.1959]], "relaxed_in": "r²SCAN", "starting_structure": "a measured one from the Crystallography Open Database"}, "values": {"host_band_gap_eV": 6.45}, "ground_state": {"method": "r²SCAN", "program": "our DFT code", "energy_above_hull_meV_per_atom": 0, "magnetic_order": "none"}, "notes_on_the_results": {"notes": ["VASP then relaxed the perfect cell and five of the defect's structures in HSE06, on the same lattice. The perfect cell's atoms moved by up to 0.01 Å, which gained 0.01 eV, and the defect's structures were given the same moves beforehand. The valence-band top is the perfect cell's highest level, moved by r²SCAN's step from its k-point to the true top, and the gap of 6.4 eV is HSE06's by our DFT code.", "With r²SCAN, VASP also relaxed the states that are stable or nearly so in a larger supercell, of 252 atoms whose images lie 14.5 Å apart, and corrected them likewise. That changed their energies by −0.07 eV at +2, −0.14 eV at +1, −0.02 eV at 0, 0.00 eV at −1 and +0.05 eV at −2. HSE06 wasn't run in that cell, and its energies at those charges are given the same changes. A still larger cell might move a level by up to as much again, either way.", "As the Fermi level rises through the gap, the defect's charge goes from +2 to +1, then 0, then −2. (+2/+1) lies 0.04 eV above the valence-band top and 6.41 eV below the conduction-band bottom. (+1/0) lies 1.04 eV above the valence-band top and 5.41 eV below the conduction-band bottom. (0/−2) lies 3.16 eV above the valence-band top and 3.29 eV below the conduction-band bottom. It takes more than one electron at once (negative U), and there the charge −1 lies 0.14 eV higher.", "Counting from the valence-band top, the study from r²SCAN's energies, in the same gap, has (+2/+1) at 0.23 eV; (+1/0) at 0.97 eV; (0/−2) at 3.08 eV.", "At a charge of −2, it has 2 Si at 1.75 to 1.79 Å and 1 Zr at 2.25 Å. At a charge of 0, it has 1 O at 1.47 Å and 1 Si at 1.70 Å, and one O atom has moved 0.7 Å away from it. At a charge of +1, with one unpaired electron and 81% of the atoms' spin on two O, it has 1 O at 1.35 Å. At a charge of +2, it has 2 O at 1.38 to 1.51 Å.", "The defect's own relaxation in HSE06 gained 0.71 eV at +2, 0.37 eV at +1, 0.05 eV at 0, 0.01 eV at −1 and 0.02 eV at −2.", "The following capture's numbers are only for information, and aren't settled, since one of its two states isn't counted as stable. At a charge of −1 the defect can capture a hole from the valence-band top, which frees 3.30 eV. The atoms then move, by 2.8 amu^½ Å in mass-weighted distance, and give 2.52 eV to phonons, so the emission peaks at 0.78 eV. Of that relaxation, 0.33 eV is the correction for the cell's size, mostly for the ions' polarisation beyond it. The motion and its forces are only those within the cell. By the forces that set off that motion, the phonons' mean energy is 52 meV, and so the Huang–Rhys factor is 49. That makes the band 0.85 eV wide at half its height in the cold, and 0.97 eV at 300 K. The two states' parabolas cross 0.06 eV up, which is the classical barrier to capture without light. Any error in HSE06's gap passes into these energies. This capture is at the level (0/−1), 3.30 eV above the valence-band top and 3.15 eV below the conduction-band bottom. That isn't among the levels above, since the state at a charge of −1 misses being stable by 0.14 eV where it comes nearest. In that state, with one unpaired electron and 89% of the atoms' spin on two O, it has 1 Si at 1.68 Å, 1 O at 1.93 Å and 1 Zr at 2.16 Å, and one O atom has moved 0.9 Å away from it.", "That near the valence-band top, and at so high a charge, (+2/+1) may not lie in the gap at all, given the error of the correction for the cell's size.", "In the study in r²SCAN, the last hole at a charge of +2 is bound hardly more deeply, if at all, than one that traps itself in the perfect crystal, which gains 0.32 eV with its self-interaction avoided. So it may belong or pass to the host, and that charge may not be stable. HSE06 often makes so wide a gap too narrow, by a few tenths of an eV or, in the widest, by over 2 eV, so levels may lie further from one edge or both than is given, and one just inside the true gap may be missed."]}, "run_times": {"this_property": ["Our DFT code, r²SCAN single point (12 atoms, 4×4×4 k-mesh): 5 s on 4 vCPUs (AMD EPYC).", "Our DFT code, HSE06 single point with band energies (12 atoms, 45 k-points, bands at 5 k-points): 21 s on 16 vCPUs (AMD EPYC).", "Our DFT code, r²SCAN single point with band energies (12 atoms, 192 k-points, bands at 4 k-points): 8 s on 4 vCPUs (AMD EPYC).", "Our DFT code, r²SCAN DFPT Γ-point phonons, permittivity and Born charges with their ground state (12 atoms, 4×4×4 k-mesh, further k-points of its own for the field's response): 8 s on 16 vCPUs (AMD EPYC).", "pydefect, finite-size charge corrections, 30 runs: 2 to 4 s each on 4 vCPUs, summing to 74 s.", "Its runs, timed or not, include those on the perfect crystal, and the semilocal search for the defect's structures."]}}